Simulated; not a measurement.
{"formula": "Ba3Mg4Sn4", "space_group": "Immm", "property": "Bader charges", "method": {"name": "r²SCAN, with Bader's analysis of the density", "program": "our DFT code", "known_error": "In our tests on over 100 crystals, our DFT code's and VASP's mean charges of an element differed by 0.01 e in the median, and by about 0.3 e at most, in perchlorates, where our DFT code's match a calculation with all the electrons."}, "notes": ["Sites are numbered by element in the order of the structure's list, and are given only where an element's atoms differ by 0.05 e or more.", "A Bader charge is not an oxidation state: in a salt it's usually smaller, and in an alloy it also counts how the atoms share the space.", "Our own script averages the atoms' charges, and gives any maximum of the density on a bond between two like atoms of a non-metal or metalloid to those atoms.", "Electrons between the atoms, as in an electride, count as an atom's unless the density has a maximum there.", "The values leave out spin–orbit coupling."], "values": {"mean_charges_e": {"Ba": 1.17, "Mg": 1.37, "Sn": -2.25}, "charges_of_unlike_sites_e": {"Ba1": 1.24, "Ba2": 1.13, "Sn1": -1.79, "Sn2": -2.7}, "mean_basin_volumes_Å3": {"Ba": 29.4, "Mg": 9.8, "Sn": 52.7}}, "structure": {"cell": {"a": 5.135, "b": 7.91, "c": 16.654}, "sites": [["Ba", "2a", 0, 0, 0], ["Ba", "4j", 0.5, 0, 0.3777], ["Mg", "8l", 0, 0.3026, 0.3298], ["Sn", "4h", 0, 0.1858, 0.5], ["Sn", "4i", 0, 0, 0.2183]], "relaxed_in": "r²SCAN", "starting_structure": "a calculated one from the Alexandria database"}, "ground_state": {"method": "r²SCAN", "program": "our DFT code", "energy_above_hull_meV_per_atom": 24, "magnetic_order": "none"}, "run_times": {"this_property": ["Our DFT code, r²SCAN single point with Bader charges (11 atoms, 320 k-points): 16 s on 16 vCPUs (AMD EPYC)."]}}